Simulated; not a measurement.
{"formula": "Ti2IrPd", "space_group": "Fm-3m", "property": "Mössbauer parameters", "of": {"nucleus": "193Ir"}, "method": {"name": "r²SCAN", "program": "dft", "known_error": "In our tests its isomer shifts missed 7 measured ones by 0.12 mm/s on average, of a range of 2.5, but none was in an alloy."}, "notes": ["The parameters are for atoms at rest. They are calculated with harder PAW data than usual. Velocities are for the γ ray of 73 keV.", "The isomer shift is against Ir metal, from the density at the nucleus by a straight line that is fitted to the measured shifts of 7 sites. So few sites make the known error itself unsure, and five of them are complex ions, which we calculated in salts of our own choice.", "The values leave out spin–orbit coupling."], "values": {"sites": {"Ir": {"isomer_shift_mm_per_s": 2.2, "quadrupole_splitting_mm_per_s": 0}}}, "structure": {"cell": {"a": 6.248}, "sites": [["Ti", "8c", 0.25, 0.25, 0.25], ["Ir", "4a", 0, 0, 0], ["Pd", "4b", 0.5, 0.5, 0.5]], "relaxed_in": "r²SCAN", "starting_structure": "a calculated one from the Alexandria database"}, "ground_state": {"method": "r²SCAN", "program": "dft", "energy_above_hull_meV_per_atom": 58, "magnetic_order": "none"}, "notes_on_the_results": {"notes": ["By Löwdin's projections, Ir's d orbitals hold 8.00 electrons. These counts move charge from anions to cations, so they compare only between sites with like neighbours, and to about 0.03 electron."]}, "run_times": {"this_property": ["r²SCAN single point with electric field gradients, 2 runs (4 atoms, 800 eV cutoff): 34 s (19×19×19 k-mesh) and 81 s (25×25×25 k-mesh) on 4 vCPUs (Intel Xeon).", "r²SCAN single point (4 atoms, 15×15×15 k-mesh): 14 s on 4 vCPUs (Intel Xeon).", "Together these used 8.6 vCPU-minutes."]}}